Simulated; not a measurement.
{"formula": "NaAl11O17", "space_group": "P6_3/mmc", "property": "the elastic constants, and the bulk, shear and Young's moduli", "method": {"name": "small strains, starting from the crystal as relaxed in revPBE", "program": "our DFT code", "run_in": "revPBE", "as_run": ["Our DFT code strained the relaxed crystal, in revPBE."], "in_general": "The cell is strained slightly along each independent direction, its atoms are relaxed, and the elastic constants are read from the stresses, in the ground state's own method and magnetic order. The moduli are Hill's means for a dense polycrystal at 0 K. They say how a perfect crystal gives at first, and nothing of when it yields or breaks. Our DFT code, VASP or ABINIT gives the forces and stresses, and our own scripts fit the constants to them. Outside our DFT code they also relax the atoms, and they correct VASP's stress for its cutoff.", "caveats": ["Real β-alumina has extra Na and O, disordered in its conducting planes. This is the ideal NaAl₁₁O₁₇."]}, "notes": ["Our DFT code strained the relaxed crystal, in revPBE."], "values": {"bulk_modulus_in_GPa": 145, "shear_modulus_in_GPa": 68, "Young's_modulus_in_GPa": 176}, "structure": {"cell": {"a": 5.683, "c": 22.931}, "sites": [["Na", "2c", "1/3", "2/3", 0.25], ["Al", "2a", 0, 0, 0], ["Al", "4f", "1/3", "2/3", 0.5246], ["Al", "4f", "1/3", "2/3", 0.6755], ["Al", "12k", 0.1675, 0.335, 0.1069], ["O", "2d", "1/3", "2/3", 0.75], ["O", "4e", 0, 0, 0.1412], ["O", "4f", "1/3", "2/3", 0.0557], ["O", "12k", 0.1575, 0.315, 0.5497], ["O", "12k", 0.4966, 0.9932, 0.1463]], "relaxed_in": "revPBE", "starting_structure": "a calculated one from the Materials Project"}, "notes_on_the_results": {"notes": ["Elastic constants in GPa (atoms relaxed under strains of about 1%, x along a and y in the plane of a and b): C₁₁ = 301, C₁₂ = 120, C₁₃ = 59.5, C₃₃ = 244, C₄₄ = 39.9.", "A polycrystal, by Hill's mean: bulk modulus 145 GPa, shear modulus 67.9 GPa, Young's modulus 176 GPa, Poisson's ratio 0.30."]}, "run_times": {"this_calculation": ["Our DFT code, revPBE relaxation in a fixed cell for the elastic constants, 5 runs (58 atoms, 50 k-points): from 26 s (4 steps) to 89 s (7 steps) on 16 vCPUs, summing to 3.3 min."]}}